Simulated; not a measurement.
{"formula": "BaSr2Mn2Si4O14", "space_group": "C2", "property": "magnetic ground state among collinear orders", "method": {"name": "r²SCAN+U (U = 1.7 eV on Mn)", "program": "dft", "known_error": "On oxides and halides with a U in our tests, it told rightly whether a magnet has a net moment or is an antiferromagnet in 158 of 184, missed measured ordered moments by 0.3 μB on average, and gave an order to 10 of 11 that really have none."}, "notes": ["The moments are spins alone, and a site's is that within a sphere whose radius is about 0.4 of its atom's shortest bond.", "A label such as Mn1 counts that element's sites, in the structure's order.", "In our tests on oxides, the gap in r²SCAN with a U missed measured ones by 0.5 eV on average, and was about as often too wide as too narrow."], "caution": "Some of these results are doubtful; see the notes after them.", "values": {"magnetic_order": "ferromagnetic", "kind_of_order_is_decided_in_this_method": false, "net_moment_μB_per_formula_unit": 8.0, "magnetisation_T": 0.32, "site_moments_μB": {"Mn1": 3.33, "Mn2": 3.31, "O4": 0.05}, "list_of_orders": [{"order": "spins opposed in none of the Mn1–Mn2 pairs at 2.99 Å, all at 6.79 Å and half at 8.00 Å", "energy_meV_per_magnetic_atom": -0.1}, {"order": "spins opposed in none of the Mn1–Mn2 pairs at 2.99 Å, none at 6.79 Å and all at 8.00 Å", "energy_meV_per_magnetic_atom": -0.1}, {"order": "parallel spins", "energy_meV_per_magnetic_atom": 0}, {"order": "spins opposed in 1/4 of the Mn1–Mn2 pairs at 2.99 Å, 3/4 at 6.79 Å and 1/4 at 8.00 Å", "energy_meV_per_magnetic_atom": 7.2}, {"order": "spins opposed in all of the Mn1–Mn2 pairs at 2.99 Å, none at 6.79 Å and half at 8.00 Å", "energy_meV_per_magnetic_atom": 32}]}, "structure": {"cell": {"a": 14.664, "b": 7.789, "c": 5.165, "beta": 93.34}, "sites": [["Ba", "2a", 0, 0.0032, 0], ["Sr", "4c", 0.2039, 0.3246, 0.9814], ["Mn", "2a", 0, 0.53, 0], ["Mn", "2b", 0, 0.3365, 0.5], ["Si", "4c", 0.1309, 0.6532, 0.462], ["Si", "4c", 0.1742, 0.0303, 0.5142], ["O", "4c", 0.0599, 0.3533, 0.193], ["O", "4c", 0.0621, 0.7055, 0.221], ["O", "4c", 0.0966, 0.146, 0.6347], ["O", "4c", 0.099, 0.5141, 0.6688], ["O", "4c", 0.1623, 0.8306, 0.6237], ["O", "4c", 0.184, 0.0348, 0.2089], ["O", "4c", 0.2272, 0.5887, 0.33]], "relaxed_in": "r²SCAN+U (U = 1.7 eV on Mn)", "starting_structure": "a measured one from the Crystallography Open Database"}, "ground_state": {"method": "r²SCAN+U", "program": "dft", "energy_above_hull_meV_per_atom": 0}, "notes_on_the_results": {"notes": ["By their coarse meshes of k-points, the list's energies can be several meV off.", "The magnetic order is undecided, since the lowest states are too close to rank with confidence. One of them has opposed spins and no net moment, and the values are for another.", "No state is clearly lower than this one, of those found from ten collinear starts. The list's distances and energies, per Mn, are from rougher runs with fewer k-points, on the structure relaxed from parallel spins. With the full k-points, and relaxed only where that promised a gain, the best other state lies 0.1 meV per Mn lower. That is so slight that parallel spins are shown by convention. The list leaves out further states, from +14.5 up.", "The electrons with a U may settle in several states, and this is the lowest that a search found in this cell."]}}